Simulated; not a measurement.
{"formula": "Ca2IrGa7", "space_group": "P-4m2", "property": "Mössbauer parameters", "of": {"nucleus": "193Ir"}, "method": {"name": "r²SCAN", "program": "dft", "known_error": "These runs use's own PAW data, which differ from the ground state's."}, "notes": ["Spin–orbit coupling is left out, which can move the gradients at and beside Ir. In our tests it moved some heavy elements' by next to nothing, and Bi's in Bi₂Se₃ by over half."], "values": {"sites": {"Ir": {"isomer_shift_mm_per_s": -0.17, "quadrupole_splitting_mm_per_s": -3.15, "Vzz_1e21_V_per_m2": -20.4, "asymmetry": 0, "Vzz_axis": "along c"}}}, "structure": {"cell": {"a": 4.143, "c": 11}, "sites": [["Ca", "2g", 0, 0.5, 0.2406], ["Ir", "1a", 0, 0, 0], ["Ga", "1b", 0.5, 0.5, 0], ["Ga", "1c", 0.5, 0.5, 0.5], ["Ga", "1d", 0, 0, 0.5], ["Ga", "2g", 0, 0.5, 0.6411], ["Ga", "2g", 0, 0.5, 0.8676]], "relaxed_in": "r²SCAN", "starting_structure": "a calculated one from the Alexandria database"}, "ground_state": {"method": "r²SCAN", "program": "dft", "energy_above_hull_meV_per_atom": 94, "magnetic_order": "none"}, "notes_on_the_results": {"notes": ["The parameters are for atoms at rest. Velocities are for the γ ray of 73 keV. The splitting has the sign of eQVzz, for the ground level's tabulated quadrupole moment Q of +751 mb (Stone, IAEA, INDC(NDS)-0833, 2021).", "By Löwdin's projections in the DFT code, Ir's d orbitals hold 8.13 electrons, and dxy + dx²−y² − (dxz + dyz)/2 − dz² is −0.02, with z along the axis of Vzz. These counts move charge from anions to cations, so they compare only between sites with like neighbours, and to about 0.03 electron. A positive imbalance makes Vzz more positive, but uneven p orbitals, which aren't counted, often outweigh it.", "The isomer shift is against Ir metal, from the density at the nucleus by a straight line that is fitted to the measured shifts of 7 sites. So few sites make the known error itself unsure, and five of them are complex ions, which we calculated in salts of our own choice."]}, "run_times": {"this_property": ["r²SCAN single point with electric field gradients (10 atoms, 2,000 k-points): 2.0 min on 4 vCPUs (Intel Xeon).", "r²SCAN single point with electric field gradients on a coarser k-mesh as a check (10 atoms, 968 k-points): 1.7 min on 4 vCPUs (Intel Xeon).", "r²SCAN single point (10 atoms, 432 k-points): 43 s on 4 vCPUs (Intel Xeon).", "Together these used 18 vCPU-minutes."]}}